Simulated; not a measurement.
{"formula": "Ra2EuRhO6", "space_group": "Fm-3m", "property": "band gap", "method": {"name": "HSE06, without phonons or spin–orbit coupling", "program": "dft", "known_error": "In our one test on a magnet of a 4d or 5d metal HSE06's gap was about 2 eV wider than the measured one, and in 44 magnetic insulators of 3d metals it missed by 0.7 eV on average."}, "notes": ["HSE06's band edges were sought on its k-mesh, at points where the ground state's bands lie at or near their edges, and where its own levels pointed to a narrower gap. So a place that symmetry doesn't fix is usually taken from those bands, and is only rough.", "HSE06 with spin–orbit coupling isn't set up here for magnets.", "Spin–orbit coupling, which is left out, splits a partly filled f shell, and may change this gap markedly.", "Coordinates of k are in the reciprocal axes of the conventional cell.", "The remaining notes are on the crystal's structure and ground state.", "Nearly all the compounds of Ra from which the hull is built are copies of like elements' compounds, so a missing competing phase is likelier than usual.", "r²SCAN can make the volume of a compound of divalent Eu 5% too small. It also binds trivalent Eu too weakly, by about 0.6 eV for each Eu atom beyond its usual error, in our test against measurement.", "The magnetic orders were compared without spin–orbit coupling, which is strong on Rh, and can change which is lowest.", "r²SCAN can give a metal moments that are too large, or that the real one lacks, and can choose the wrong order."], "caution": "Some of these results are doubtful; see the notes after them.", "values": {"band_gap_eV": 0.37, "gap_type": "direct", "valence_top_at": "near k = (0.99, 0, 0)", "conduction_bottom_at": "near k = (0.99, 0, 0)", "least_direct_gap_eV": 0.37, "band_gap_with_spin_orbit_eV": null}, "structure": {"cell": {"a": 8.494}, "sites": [["Ra", "8c", 0.25, 0.25, 0.25], ["Eu", "4a", 0, 0, 0], ["Rh", "4b", 0.5, 0.5, 0.5], ["O", "24e", 0.2686, 0, 0]], "relaxed_in": "r²SCAN", "starting_structure": "a guess, made by putting other elements into another crystal's structure, with its cell estimated from like compounds, by learned potentials and a fit to DFT's volumes"}, "ground_state": {"method": "r²SCAN", "program": "dft", "energy_above_hull_meV_per_atom": 0, "band_gap_eV": 0.0, "band_gap_with_spin_orbit_eV": 0.0, "magnetic_order": "ferrimagnetic"}, "notes_on_the_results": {"notes": ["Both edges belong to the majority spin.", "HSE06's state is the lower of two that were found with the d or f orbitals filled differently, by 130 meV per atom.", "HSE06 can hold up moments and open a false gap in a compound of a 4d or 5d metal that is really a metal, as many ruthenates and molybdates are.", "The remaining notes are on the crystal's structure and ground state.", "Its Eu has a moment of about 6 μB, which marks it as trivalent, or nearly so. The real trivalent ion has no moment in its ground state, since its orbital moment, which is left out here, cancels its spin. r²SCAN also puts its one empty majority-spin 4f level at or just above the Fermi level, which closes any real gap or makes it far too narrow.", "r²SCAN puts europium's filled 4f states too high, which often closes a gap, and then makes its magnetic order unreliable. In that functional the crystal's electrons nearly fill whole bands, so the real one may well be a semiconductor."]}, "run_times": {"this_property": ["HSE06 single point with band energies (10 atoms, 5×5×5 k-mesh, bands at 8 k-points, spin-polarised): 9.4 min on 32 vCPUs (Intel Xeon).", "PBEsol+U single point, 5 runs (10 atoms, 16 k-points, spin-polarised): 10 to 15 s each on 4 vCPUs (Intel Xeon), summing to 61 s.", "PBEsol+U search for the lowest filling of the orbitals (10 atoms, 16 k-points, spin-polarised, light settings): 2.6 min on 4 vCPUs (Intel Xeon).", "HSE06 single point with band energies, 5 runs (10 atoms, 5×5×5 k-mesh, spin-polarised): from 32 s (bands at 14 k-points) to 80 s (bands at 15 k-points) on 32 vCPUs, summing to 5.0 min.", "Together these used 7.9 vCPU-hours."]}}